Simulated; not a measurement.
{"formula": "Sr2MgF6", "space_group": "I4/mmm", "property": "band gap under pressure", "method": {"name": "r²SCAN, from cells of slightly less and more volume with the shape and atoms relaxed, at 0 K", "program": "dft", "known_error": "In our tests of r²SCAN on nine mostly stiff crystals without moments, the gap's dE/d ln V was on average 1.0 eV from the measured one and its dE/dP 7 meV per GPa, though a soft crystal's error per GPa can be many times that."}, "notes": ["The remaining notes are on the crystal's structure and ground state.", "The gap of a halide in r²SCAN is typically 25 to 35% too narrow, by our tests."], "values": {"gap_slope_with_pressure_meV_per_GPa": 44.6, "gap_slope_with_log_volume_eV": -3.17, "least_direct_gap_slope_with_log_volume_eV": -3.17, "hydrostatic_bulk_modulus_GPa": 71.0}, "structure": {"cell": {"a": 3.896, "c": 15.734}, "sites": [["Sr", "4e", 0, 0, 0.3433], ["Mg", "2a", 0, 0, 0], ["F", "4c", 0, 0.5, 0], ["F", "4d", 0, 0.5, 0.25], ["F", "4e", 0, 0, 0.1225]], "relaxed_in": "r²SCAN", "starting_structure": "a calculated one from the Alexandria database"}, "ground_state": {"method": "r²SCAN", "program": "dft", "energy_above_hull_meV_per_atom": 66, "band_gap_eV": 7.68, "magnetic_order": "none"}, "notes_on_the_results": {"notes": ["With 2% less and more volume (steps of 0.02 in ln V), and the shape and atoms relaxed, the pressure changes by +1.48 and −1.36 GPa, which is a bulk modulus of 71.0 GPa. Each 1% of volume changes a by 0.25% and c by 0.51%.", "The r²SCAN gap changes by +65 meV when squeezed and by −62 meV when stretched, so dE/d ln V is −3.17 eV and dE/dP is 44.6 meV per GPa.", "The gap stays direct, so the least direct gap has nearly the same slope."]}, "run_times": {"this_property": ["r²SCAN relaxation in a fixed cell, 5 runs (9 atoms, 400 k-points): from 4 s (1 step) to 7 s (4 steps) on 16 vCPUs, summing to 28 s.", "r²SCAN relaxation in a fixed cell, 2 runs (9 atoms, 400 k-points, 3 steps): 11 s each on 4 vCPUs (AMD EPYC).", "r²SCAN single point with band energies, 3 runs (9 atoms): from 6 s (72 k-points, bands at 49 k-points) to 6 s (64 k-points, bands at 33 k-points) on 4 vCPUs (AMD EPYC), summing to 18 s.", "Together these used 10 vCPU-minutes."]}}